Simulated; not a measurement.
{"formula": "Y2MgHfO6", "space_group": "P2_1/c", "property": "electric field gradients and quadrupole couplings", "method": {"name": "r²SCAN", "program": "dft", "known_error": "In our tests on 74 crystals, 83 quadrupole couplings of various elements lay typically 10% from the measured ones, and within 25% four times in five, though small ones can be far off."}, "notes": ["The gradients are for atoms at rest. Vzz is the tensor's principal value of largest size. A coupling is the size of eQVzz/h, for the isotope's tabulated quadrupole moment Q (Stone, IAEA, INDC(NDS)-0833, 2021). A site's number counts its element's sites in the structure's order.", "Spin–orbit coupling is left out, which can move the gradients at and beside Hf. In our tests it moved some heavy elements' by next to nothing, and Bi's in Bi₂Se₃ by over half.", "The remaining notes are on the crystal's structure and ground state.", "The gap in r²SCAN is typically 20 to 30% too narrow, by our tests."], "caution": "Some of these results are doubtful; see the notes after them.", "structure": {"cell": {"a": 5.397, "b": 5.677, "c": 9.487, "beta": 123.67}, "sites": [["Y", "4e", 0.225, 0.0629, 0.7466], ["Mg", "2a", 0, 0, 0], ["Hf", "2d", 0.5, 0, 0.5], ["O", "4e", 0.1295, 0.1941, 0.4373], ["O", "4e", 0.2372, 0.6985, 0.4295], ["O", "4e", 0.3808, 0.0547, 0.2526]], "relaxed_in": "r²SCAN", "starting_structure": "a guess, made by putting other elements into a known structure and scaling its cell"}, "values": {"sites": {"Y": {"Vzz_1e21_V_per_m2": -9.04, "asymmetry": 0.79}, "Mg": {"Vzz_1e21_V_per_m2": 0.84, "asymmetry": 0.19, "Vzz_axis": "at 82° to its shortest bond (to O)", "isotope": "25Mg", "quadrupole_coupling_size_MHz": 4.04, "highest_NQR_line_MHz": 1.2}, "Hf": {"Vzz_1e21_V_per_m2": -7.66, "asymmetry": 0.92, "isotope": "177Hf", "quadrupole_coupling_size_MHz": 624, "highest_NQR_line_MHz": 122}, "O1": {"Vzz_1e21_V_per_m2": 2.25, "asymmetry": 0.55, "isotope": "17O", "quadrupole_coupling_size_MHz": 1.39, "highest_NQR_line_MHz": 0.396}, "O2": {"Vzz_1e21_V_per_m2": 1.91, "asymmetry": 0.6, "isotope": "17O", "quadrupole_coupling_size_MHz": 1.18, "highest_NQR_line_MHz": 0.334}, "O3": {"Vzz_1e21_V_per_m2": -1.05, "asymmetry": 0.35, "isotope": "17O", "quadrupole_coupling_size_MHz": 0.648, "highest_NQR_line_MHz": 0.19}}}, "ground_state": {"method": "r²SCAN", "program": "dft", "energy_above_hull_meV_per_atom": 37, "magnetic_order": "none"}, "notes_on_the_results": {"notes": ["Where the asymmetry is near 1, Vzz's sign and axis say little."]}, "run_times": {"this_property": ["r²SCAN single point with electric field gradients (20 atoms, 160 k-points): 12 s on 16 vCPUs (AMD EPYC)."]}}